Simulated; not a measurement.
{"formula": "TiSn2V3(PO4)6", "space_group": "P1", "property": "Mössbauer parameters", "of": {"nucleus": "119Sn"}, "method": {"name": "r²SCAN", "program": "dft", "known_error": "In our tests its isomer shifts missed 27 measured ones by 0.12 mm/s on average, and its splittings were typically a quarter off, and too large for tin(II)."}, "notes": ["The parameters are for atoms at rest. Velocities are for the γ ray of 23.87 keV. They are calculated without the U, on the structure and in the magnetic order that r²SCAN+U gave. The splitting has the sign of eQVzz, for the excited level's tabulated quadrupole moment Q of −132 mb (Stone, IAEA, INDC(NDS)-0833, 2021). A site's number counts its element's sites in the structure's order.", "The hyperfine field rests on the calculated magnetic order, leaves out its orbital and dipolar parts, and isn't given as a value. At Sb in Pd₂MnSb it was 15% too large (Phys. Rev. C 13, OSTI 7362589).", "The isomer shift is against CaSnO₃ or SnO₂, from the density at the nucleus by a straight line that is fitted to the measured shifts of 27 sites. How well it ranks similar crystals hasn't been tested.", "Spin–orbit coupling is left out, which can move the gradients at and beside Sn. In our tests it moved some heavy elements' by next to nothing, and Bi's in Bi₂Se₃ by over half.", "The gradients are those of the magnetic state, whose order, uneven filling of the orbitals or slight distortion can give a site a gradient or an asymmetry that the structure's symmetry forbids.", "The remaining notes are on the crystal's structure and ground state.", "In our tests on oxides, the gap in r²SCAN with a U missed measured ones by 0.5 eV on average, and was about as often too wide as too narrow.", "r²SCAN+U can choose the wrong magnetic order, or give one to a crystal that really has none.", "With a U, an order of the d orbitals can distort a crystal far more than it really does."], "caution": "The crystal's structure or ground state is in some doubt; see the notes after the results.", "values": {"sites": {"Sn1": {"isomer_shift_mm_per_s": 3.73, "quadrupole_splitting_mm_per_s": 1.97, "Vzz_1e21_V_per_m2": -23.8, "asymmetry": 0.0, "Vzz_axis": "at 41° to its shortest bond (to O)", "contact_hyperfine_field_T": null}, "Sn2": {"isomer_shift_mm_per_s": 3.8, "quadrupole_splitting_mm_per_s": 1.9, "Vzz_1e21_V_per_m2": -22.9, "asymmetry": 0.05, "Vzz_axis": "at 40° to its shortest bond (to O)", "contact_hyperfine_field_T": null}}, "mean_isomer_shift_mm_per_s": 3.77}, "structure": {"cell": {"a": 8.348, "b": 8.365, "c": 9.163, "alpha": 62.86, "beta": 63.15, "gamma": 60.1}, "sites": [["Ti", "1a", 0, 0, 0], ["Sn", "1a", 0.3193, 0.3306, 0.0191], ["Sn", "1a", 0.8261, 0.8325, 0.5094], ["V", "1a", 0.1976, 0.1996, 0.4108], ["V", "1a", 0.5018, 0.5005, 0.4988], ["V", "1a", 0.7006, 0.7039, 0.903], ["P", "1a", 0.1046, 0.8174, 0.6929], ["P", "1a", 0.321, 0.6034, 0.1952], ["P", "1a", 0.3877, 0.11, 0.6897], ["P", "1a", 0.6026, 0.8877, 0.1908], ["P", "1a", 0.8166, 0.3907, 0.6905], ["P", "1a", 0.8809, 0.3215, 0.1951], ["O", "1a", 0.0009, 0.3804, 0.5429], ["O", "1a", 0.0646, 0.2794, 0.2341], ["O", "1a", 0.0765, 0.836, 0.8625], ["O", "1a", 0.0804, 0.0076, 0.549], ["O", "1a", 0.1494, 0.7872, 0.1527], ["O", "1a", 0.2224, 0.0769, 0.8509], ["O", "1a", 0.2777, 0.4265, 0.2284], ["O", "1a", 0.2998, 0.6618, 0.6446], ["O", "1a", 0.3419, 0.5899, 0.3592], ["O", "1a", 0.3775, 0.099, 0.5319], ["O", "1a", 0.3922, 0.3039, 0.6554], ["O", "1a", 0.4208, 0.0697, 0.2252], ["O", "1a", 0.5009, 0.5951, 0.0443], ["O", "1a", 0.5816, 0.9442, 0.7173], ["O", "1a", 0.5967, 0.7119, 0.3468], ["O", "1a", 0.6013, 0.8777, 0.0288], ["O", "1a", 0.6578, 0.4063, 0.6356], ["O", "1a", 0.7077, 0.3332, 0.355], ["O", "1a", 0.7495, 0.5839, 0.7246], ["O", "1a", 0.7827, 0.9233, 0.1512], ["O", "1a", 0.8375, 0.222, 0.8533], ["O", "1a", 0.8684, 0.5027, 0.0422], ["O", "1a", 0.9219, 0.1523, 0.1427], ["O", "1a", 0.9408, 0.758, 0.7182]], "relaxed_in": "r²SCAN+U (U = 1.4 eV on Ti and 1 eV on V)", "starting_structure": "a calculated one from the Materials Project"}, "ground_state": {"method": "r²SCAN+U", "program": "dft", "energy_above_hull_meV_per_atom": 30, "magnetic_order": "ferromagnetic"}, "notes_on_the_results": {"notes": ["At Sn1 the calculation gives a contact hyperfine field of −3.0 T, counted as positive along the crystal's net spin moment.", "At Sn2 the calculation gives a contact hyperfine field of zero.", "By Löwdin's projections, Sn1's valence shell holds 1.84 s and 1.07 p electrons, of which the p orbital along the axis of Vzz holds 0.53 electrons, and the two across it 0.27 each on average; Sn2's valence shell holds 1.85 s and 1.07 p electrons, of which the p orbital along the axis of Vzz holds 0.52 electrons, and the two across it 0.28 each on average. These counts move charge from anions to cations, so they compare only between sites with like neighbours, and to about 0.03 electron. In our tests such counts followed large changes of a gradient, but not always those of about 10%. In a few test crystals an s electron was worth about +3.6 mm/s of shift, and a p electron −0.4.", "The remaining notes are on the crystal's structure and ground state.", "The crystal's relaxation began in space group R3 with 36 atoms in the primitive cell, and didn't keep that symmetry.", "The electrons with a U may settle in several states, and this is the lowest that a search found in this cell."]}, "run_times": {"this_property": ["r²SCAN single point, 3 runs (36 atoms, spin-polarised): from 63 s (3×3×3 k-mesh) to 5.0 min (100 k-points) on 16 vCPUs (AMD EPYC), summing to 9.7 min.", "r²SCAN single point with electric field gradients (36 atoms, 100 k-points, spin-polarised): 3.0 min on 16 vCPUs (AMD EPYC).", "Together these used 3.4 vCPU-hours."]}}